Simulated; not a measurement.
{"formula": "Pd8GeSb2", "space_group": "C2/m", "property": "electric field gradients and quadrupole couplings", "method": {"name": "r²SCAN", "program": "our DFT code", "known_error": "In our tests on 74 crystals, 83 quadrupole couplings of various elements lay typically 10% from the measured ones, and within 25% four times in five, though small ones can be far off."}, "notes": ["The gradients are for atoms at rest. Vzz is the tensor's principal value of largest size. A coupling is the size of eQVzz/h, for the isotope's tabulated quadrupole moment Q (Stone, IAEA, INDC(NDS)-0833, 2021). A site's number counts its element's sites in the structure's order.", "Spin–orbit coupling is left out, which can move the gradients at and beside Sb. In our tests it moved some heavy elements' by next to nothing, and Bi's in Bi₂Se₃ by over half."], "caution": "Some of these results are doubtful; see the notes after them.", "values": {"sites": {"Pd1": {"Vzz_1e21_V_per_m2": 3.71, "asymmetry": 0.93, "isotope": "105Pd", "quadrupole_coupling_size_MHz": 59.1, "highest_NQR_line_MHz": 15.8}, "Pd2": {"Vzz_1e21_V_per_m2": 1.24, "asymmetry": 0.38, "isotope": "105Pd", "quadrupole_coupling_size_MHz": 19.8, "highest_NQR_line_MHz": 5.77}, "Pd3": {"Vzz_1e21_V_per_m2": -2.41, "asymmetry": 0.36, "isotope": "105Pd", "quadrupole_coupling_size_MHz": 38.4, "highest_NQR_line_MHz": 11.2}, "Pd4": {"Vzz_1e21_V_per_m2": 4.5, "asymmetry": 0.52, "isotope": "105Pd", "quadrupole_coupling_size_MHz": 71.8, "highest_NQR_line_MHz": 20.6}, "Ge": {"Vzz_1e21_V_per_m2": -5.87, "asymmetry": 0.36, "isotope": "73Ge", "quadrupole_coupling_size_MHz": 27.8, "highest_NQR_line_MHz": 4.59}, "Sb": {"Vzz_1e21_V_per_m2": 3.61, "asymmetry": 0.44, "Vzz_axis": "along a", "isotope": "121Sb", "quadrupole_coupling_size_MHz": 47.4, "highest_NQR_line_MHz": 13.7}}}, "structure": {"cell": {"a": 14.406, "b": 4.286, "c": 6.312, "beta": 112.32}, "sites": [["Pd", "4i", 0.09, 0, 0.4298], ["Pd", "4i", 0.1636, 0, 0.9395], ["Pd", "4i", 0.3104, 0, 0.7307], ["Pd", "4i", 0.4758, 0, 0.1957], ["Ge", "2a", 0, 0, 0], ["Sb", "4i", 0.3236, 0, 0.3257]], "relaxed_in": "r²SCAN", "starting_structure": "a calculated one from the Alexandria database"}, "ground_state": {"method": "r²SCAN", "program": "our DFT code", "energy_above_hull_meV_per_atom": 31, "magnetic_order": "none"}, "notes_on_the_results": {"notes": ["At Sb, a coarser mesh of k-points changes the gradient by 6%.", "By Löwdin's projections, Sb's p orbital along the axis of Vzz holds 1.07 electrons, and the two across it 1.12 each on average. These counts move charge from anions to cations, so they compare only between sites with like neighbours, and to about 0.03 electron. In our tests an imbalance of under 0.2 electron followed the gradient poorly.", "The gradient at Pd1, Pd2, Pd3 and Pd4 is what is left of large parts that cancel. In our repeats of gradients over 0.3 × 10²¹ V/m² that passed our other checks, our DFT code's and VASP's sizes differed by over a quarter at 3 of 36 sites of Pd and 12 of 55 of Pt.", "At Pd1, Pd2, Pd3, Pd4 and Ge, a coarser mesh of k-points may change the gradient by up to a quarter, or by 0.04 × 10²¹ V/m² where it is small.", "Where the asymmetry is near 1, Vzz's sign and axis say little."]}, "run_times": {"this_property": ["Our DFT code, r²SCAN single point with electric field gradients, 2 runs (11 atoms): 11 s (512 k-points) and 26 s (1,080 k-points) on 16 vCPUs (AMD EPYC).", "Our DFT code, r²SCAN single point (11 atoms, 512 k-points): 24 s on 16 vCPUs (AMD EPYC).", "Together these used 16 vCPU-minutes."]}}